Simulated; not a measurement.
{"formula": "Sc3PN", "space_group": "Cmcm", "property": "surface energy and work function", "of": {"face": "(0 0 1)", "terminations": ["ScP, with Sc at 1.64 Å beneath it as cut", "Sc, with N at 0.44 Å beneath it as cut"]}, "method": {"name": "r²SCAN on a slab", "program": "dft", "known_error": "In our r²SCAN tests on four faces of Fe and Ni, work functions were 0.25 to 1.0 eV too low, and Fe's mean surface energy matched measurement; other magnets' are untested."}, "notes": ["The slab was started in the crystal's magnetic order, and no other was tried at the face.", "The surface stress is rough: in our test on one face of a metal, it went from 0.8 to 1.9 N/m with the mesh and the thickness.", "The cut breaks 26.4 Sc–Sc (3.15 to 3.29 Å), 15.9 Sc–P (2.75 to 2.84 Å) and 5.3 Sc–N (2.19 Å) bonds per nm², for the two new faces together.", "The slab's two sides differ, so its energy and stress are their means, and any pair of numbers is in the order of the terminations.", "The slab is bare and stoichiometric. A learned potential (PET-OMat) chose its cut and starting positions, from which r²SCAN relaxed it, with its middle held. A reconstruction may have been missed, and no other thickness was tried."], "caution": "The crystal's structure or ground state is in some doubt; see the notes after the results.", "values": {"mean_surface_energy_J_per_m2": 1.53, "work_function_eV": [2.97, 2.74], "mean_tensile_surface_stress_averaged_over_directions_N_per_m": 1.2, "outer_atoms_move_out_from_slab_middle_A": [{"Sc": -0.04, "P": -0.21}, {"Sc": -0.1}]}, "structure": {"cell": {"a": 3.464, "b": 10.921, "c": 8.338}, "sites": [["Sc", "4c", 0, 0.0616, 0.25], ["Sc", "8f", 0, 0.3715, 0.0528], ["P", "4c", 0, 0.7466, 0.25], ["N", "4a", 0, 0, 0]], "relaxed_in": "r²SCAN", "starting_structure": "a calculated one, made by putting other elements into a structure from the Materials Project or the Crystallography Open Database and relaxing it with the learned potential PET-OMat", "slab": {"atoms": 20, "thickness_A": 16.7, "surface_cell": {"a": 3.46, "b": 5.73, "gamma": 72.4}}}, "ground_state": {"method": "r²SCAN", "program": "dft", "energy_above_hull_meV_per_atom": 49, "magnetic_order": "ferromagnetic", "kind_of_order_is_decided_in_this_method": false}, "notes_on_the_results": {"notes": ["Another cut of this face gives 1.56 J/m².", "The remaining notes are on the crystal's structure and ground state.", "The magnetic order is undecided, since the lowest states are too close to rank with confidence. DFT often gives a metal weak moments that the real one lacks, so this one's may not be real."]}, "run_times": {"this_property": ["The learned potential PET-OMat, first guess at the structure, which DFT may not use (10 atoms): 10 s on 4 vCPUs (AMD EPYC).", "The learned potential PET-OMat, screening and relaxations of candidate slabs, 3 runs (at most 96 atoms): from 25 s (1 face) to 2.1 min (14 faces) on 16 vCPUs, summing to 3.1 min.", "r²SCAN relaxation in a fixed cell, 4 runs (spin-polarised, cell with vacuum): from 71 s (50 atoms, 25 k-points, 5 steps) to 5.2 min (40 atoms, 44 k-points, 6 steps) on 16 vCPUs, summing to 12 min.", "r²SCAN single point, 8 runs (spin-polarised): from 48 s (10 atoms, 1,456 k-points) to 5.6 min (20 atoms, 256 k-points, cell with vacuum) on 16 vCPUs, summing to 21 min.", "Together these used 9.6 vCPU-hours.", "These runs were for 4 cuts of its faces together."]}}